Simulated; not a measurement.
{"formula": "La4NS3Cl3", "space_group": "P6_3mc", "property": "band gap under pressure", "method": {"name": "r²SCAN, from cells of slightly less and more volume with the shape and atoms relaxed, at 0 K", "program": "dft", "known_error": "In our tests of r²SCAN on nine mostly stiff crystals without moments, the gap's dE/d ln V was on average 1.0 eV from the measured one and its dE/dP 7 meV per GPa, though a soft crystal's error per GPa can be many times that."}, "notes": ["The remaining notes are on the crystal's structure and ground state.", "The gap in r²SCAN is typically 20 to 30% too narrow, by our tests."], "caution": "Some of these results are doubtful; see the notes after them.", "values": {"gap_slope_with_pressure_meV_per_GPa": -6.2, "gap_slope_with_log_volume_eV": 0.37, "least_direct_gap_slope_with_log_volume_eV": 0.4, "hydrostatic_bulk_modulus_GPa": 59.9}, "structure": {"cell": {"a": 9.456, "c": 7.032}, "sites": [["La", "2b", "1/3", "2/3", 0], ["La", "6c", 0.2011, 0.7989, 0.4583], ["N", "2b", "1/3", "2/3", 0.3443], ["S", "6c", 0.4685, 0.5315, 0.7392], ["Cl", "6c", 0.1312, 0.8688, 0.0673]], "relaxed_in": "r²SCAN", "starting_structure": "a calculated one from the Materials Project"}, "ground_state": {"method": "r²SCAN", "program": "dft", "energy_above_hull_meV_per_atom": 0, "band_gap_eV": 3.36, "magnetic_order": "none"}, "notes_on_the_results": {"notes": ["With 2% less and more volume (steps of 0.02 in ln V), and the shape and atoms relaxed, the pressure changes by +1.27 and −1.13 GPa, which is a bulk modulus of 59.9 GPa. Each 1% of volume changes a by 0.35% and c by 0.31%.", "The r²SCAN gap changes by −7 meV when squeezed and by +8 meV when stretched, so dE/d ln V is 0.37 eV and dE/dP is −6.2 meV per GPa.", "The least direct gap changes by −8 meV when squeezed and by +8 meV when stretched, so its dE/d ln V is 0.40 eV and its dE/dP is −6.6 meV per GPa.", "A slope of under 1 eV in the volume is within the method's error, so even its sign is unsure."]}, "run_times": {"this_property": ["r²SCAN relaxation in a fixed cell, 5 runs (22 atoms, 96 k-points): from 24 s (3 steps) to 55 s (6 steps) on 16 vCPUs (AMD EPYC), summing to 3.4 min.", "r²SCAN single point with band energies, 3 runs (22 atoms, 36 k-points): from 18 s (bands at 19 k-points) to 21 s (bands at 28 k-points) on 16 vCPUs (AMD EPYC), summing to 58 s.", "Together these used 70 vCPU-minutes."]}}